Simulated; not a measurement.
{"formula": "LaY2Ru", "space_group": "Pnma", "property": "Mössbauer parameters", "of": {"nucleus": "99Ru"}, "method": {"name": "r²SCAN", "program": "dft", "known_error": "In our tests its isomer shifts missed 11 measured ones by 0.06 mm/s on average, of a range of 1.9."}, "notes": ["The parameters are for atoms at rest. Velocities are for the γ ray of 89.4 keV. The coupling is eQVzz, for the excited level's tabulated quadrupole moment Q of +231 mb (Stone, IAEA, INDC(NDS)-0833, 2021).", "The hyperfine field rests on the calculated magnetic order, leaves out its orbital and dipolar parts, which can be as large, and isn't given as a value. In our tests on two oxides, with parallel spins, it was 0.9 and 2.9 times the measured one.", "The isomer shift is against Ru metal, from the density at the nucleus by a straight line that is fitted to the measured shifts of 11 sites. Four of those are complex ions, which we calculated in salts of our own choice. We haven't compared this nucleus's calculated couplings with measured ones.", "The gradients are those of the magnetic state, whose order, uneven filling of the orbitals or slight distortion can give a site a gradient or an asymmetry that the structure's symmetry forbids."], "caution": "The crystal's structure or ground state is in some doubt; see the notes after the results.", "structure": {"cell": {"a": 7.242, "b": 9.536, "c": 6.574}, "sites": [["La", "4c", 0.0607, 0.25, 0.1288], ["Y", "8d", 0.1697, 0.067, 0.6719], ["Ru", "4c", 0.3727, 0.25, 0.9679]], "relaxed_in": "r²SCAN", "starting_structure": "a calculated one from the Alexandria database"}, "values": {"sites": {"Ru": {"isomer_shift_mm_per_s": 0.09, "quadrupole_coupling_mm_per_s": 0.92, "Vzz_1e21_V_per_m2": 11.8, "asymmetry": 0.05, "Vzz_axis": "towards a neighbouring La", "contact_hyperfine_field_T": null}}}, "ground_state": {"method": "r²SCAN", "program": "dft", "energy_above_hull_meV_per_atom": 0, "magnetic_order": "ferromagnetic", "kind_of_order_is_decided_in_this_method": false}, "notes_on_the_results": {"notes": ["At Ru the calculation gives a contact hyperfine field of −1.0 T, counted as positive along the crystal's net spin moment.", "By Löwdin's projections, Ru's d orbitals hold 7.56 electrons, and dxy + dx²−y² − (dxz + dyz)/2 − dz² is +0.07, with z along the axis of Vzz. These counts move charge from anions to cations, so they compare only between sites with like neighbours, and to about 0.03 electron. A positive imbalance makes Vzz more positive, but uneven p orbitals, which aren't counted, often outweigh it.", "The remaining notes are on the crystal's structure and ground state.", "DFT often gives a metal weak moments that the real one lacks, so this one's may not be real."]}, "run_times": {"this_property": ["r²SCAN single point with electric field gradients, 2 runs (16 atoms, spin-polarised): 66 s (200 k-points) and 2.0 min (420 k-points) on 16 vCPUs (AMD EPYC).", "r²SCAN single point (16 atoms, 200 k-points, spin-polarised): 89 s on 16 vCPUs (AMD EPYC).", "Together these used 73 vCPU-minutes."]}}